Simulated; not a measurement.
{"formula": "PbSn3Te4", "space_group": "Pm-3m", "property": "infrared spectrum", "method": {"name": "r²SCAN+rVV10, from the harmonic vibrations at Γ and the Born charges, with the response to a field in r²SCAN", "program": "dft", "known_error": "In our tests of r²SCAN on 200 measured infrared and Raman lines of 41 crystals, half of the frequencies were within 1.6% and nine in ten within 7%, soft ones worst, but no intensity was compared with a measurement."}, "notes": ["The lines are at their harmonic, transverse frequencies, and a negative one is imaginary. Stability away from Γ wasn't calculated. Intensities are areas, averaged over directions and for a mole of the formula as it's written. A relative one has the largest as 100, and is null where symmetry forbids the line. Only the main shares of the kinetic energy are given. A line with no motion named may still stretch bonds.", "The remaining notes are on the crystal's structure and ground state.", "Without spin–orbit coupling, the gap in r²SCAN+rVV10 of a compound of Pb, Bi or Po can be far wider than the real one, as it is in PbTe and Bi₂Te₃."], "caution": "Some of these results are doubtful; see the notes after them.", "structure": {"cell": {"a": 6.375}, "sites": [["Pb", "1a", 0, 0, 0], ["Sn", "3c", 0, 0.5, 0.5], ["Te", "1b", 0.5, 0.5, 0.5], ["Te", "3d", 0.5, 0, 0]], "relaxed_in": "r²SCAN+rVV10", "starting_structure": "an ordered model of a disordered alloy, made by putting other elements into a structure from the Materials Project or the Crystallography Open Database and relaxing it with the learned potential PET-OMat"}, "values": {"infrared_active_lines": 5, "strongest_line_cm-1": null}, "ground_state": {"method": "r²SCAN+rVV10", "program": "dft", "energy_above_hull_meV_per_atom": 5, "magnetic_order": "none"}, "notes_on_the_results": {"notes": ["In r²SCAN+rVV10 the gap is only 0.08 eV, which is too small for us to rely on the response to a field. So the spectrum's numbers are only as calculated, and the instability is unsure too. None but the number of lines counts as a value.", "By symmetry, the optical modes are 5T1u, seen in infrared spectra alone; and 2T2u, seen in neither.", "The mode at 56i cm⁻¹ would give the strongest line if its frequency were real.", "The Born charges, as means over directions and each element's atoms, are 6.15 for Pb, 7.56 for Sn and −7.21 for Te.", "An imaginary frequency means that in r²SCAN+rVV10 the crystal would distort along that vibration. Moving the atoms along the vibration at 56i cm⁻¹ would lower the space group to P4mm, R3m or Amm2, or further, depending on how its components are combined.", "The highest longitudinal wave lies at 108 cm⁻¹.", "Spin–orbit coupling closes the gap in r²SCAN+rVV10, so these values, which leave it out, may be far off."]}, "run_times": {"this_property": ["r²SCAN+rVV10 finite-difference Γ-point phonons with their ground state (8 atoms, 128 k-points): 24 s on 16 vCPUs (AMD EPYC).", "r²SCAN DFPT permittivity and Born charges with their ground state (8 atoms, 128 k-points, 686-point k-mesh for the density and further k-points of its own for the field's response): 44 s on 16 vCPUs (AMD EPYC).", "Together these used 18 vCPU-minutes."]}}